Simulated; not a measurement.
{"formula": "PtP2O6", "space_group": "Pmna", "property": "relaxed structure and formation energy", "method": {"name": "r²SCAN", "program": "dft", "known_error": "On oxides and halides in our tests, it missed measured formation enthalpies by 0.07 eV per atom and volumes by 1% on average. Its competing phases and elements may have used any of our builds. Put on one zero, their energies agreed within 0.13 meV per atom in nine of ten, but about one magnetic run in fifty ended in another state."}, "notes": ["A learned potential took the relaxation's first steps, and DFT finished it. No distortion of lower symmetry was looked for, except any that an order of spins or orbitals brings, so the crystal may be unstable against one.", "The values with spin–orbit coupling rest on a further run, with no atom moved. All the others leave it out.", "The hull is built from a list of measured and predicted phases of these elements, in the same method. Most of those were relaxed by a learned potential and then loosely by DFT, which in a few left the potential's cell as it was.", "In our tests the cohesive energies of 22 transition metals missed by 0.4 eV per atom on average, and a compound carries its elements' errors in proportion.", "A label such as O1 counts that element's sites, in the structure's order.", "The formation energy is relative to fcc Pt, black P (measured enthalpies usually start from red P or else from white P, which lies higher) and O₂ molecules.", "Our list of phases has no other structure of this formula, so none was compared.", "In our tests on compounds of Rh, Ir, Pd, Pt or Au with oxygen or a halogen, the gap in r²SCAN was typically 30 to 50% narrower than HSE06's, which may itself be too wide.", "With spin–orbit coupling a gap in r²SCAN is usually too narrow, so it needn't be nearer the real one than the gap without."], "values": {"formation_energy_eV_per_atom": -1.82, "energy_above_hull_meV_per_atom": 0, "cohesive_energy_eV_per_atom": 5.1, "band_gap_eV": 2.9, "gap_is_direct": false, "least_direct_gap_eV": 3.0, "density_g_per_cm3": 4.79, "volume_Å3_per_atom": 13.61, "magnetic_order": "none", "formation_energy_with_spin_orbit_eV_per_atom": -1.818, "band_gap_with_spin_orbit_eV": 2.68, "least_direct_gap_with_spin_orbit_eV": 2.75, "dimensions_of_bonding": 3, "is_polar": false, "nearest_neighbours_Å": {"P–O": 1.5, "Pt–O": 2.01}, "neighbours": {"Pt": "4 O at 2.01 Å [PtO₄ square]", "P": "4 O (2 at 1.50 and 2 at 1.59 Å)", "O1": "2 P at 1.59 Å (130° apart)", "O2": "1 P at 1.50 Å and 1 Pt at 2.01 Å (P–O–Pt 127°)"}, "lowest_mixture_of_other_formulas": [{"formula": "PtP2O7", "space_group": "P2_1/c", "share_of_atoms": 0.556, "formation_energy_eV_per_atom": -1.771, "structure_is_from": "the Materials Project"}, {"formula": "P2O5", "space_group": "Pnma", "share_of_atoms": 0.389, "formation_energy_eV_per_atom": -2.118, "structure_is_from": "the Materials Project"}, {"formula": "Pt", "share_of_atoms": 0.056}], "energy_above_that_mixture_meV_per_atom": -13}, "structure": {"cell": {"a": 12.47, "b": 4.584, "c": 4.286}, "sites": [["Pt", "2a", 0, 0, 0], ["P", "4f", 0.1723, 0.5, 0], ["O", "4g", 0.25, 0.3531, 0.25], ["O", "8i", 0.114, 0.264, 0.8277]], "relaxed_in": "r²SCAN", "before_relaxation": {"source": "a guess, made by putting other elements into another crystal's structure, and relaxing or resizing it with learned potentials", "space_group": "Pmna", "cell": {"a": 12.453, "b": 4.611, "c": 4.306}, "sites": [["Pt", "2a", 0, 0, 0], ["P", "4f", 0.1721, 0.5, 0], ["O", "4g", 0.25, 0.355, 0.25], ["O", "8i", 0.1142, 0.2638, 0.8297]]}}, "notes_on_the_results": {"notes": ["Through its 4 O, Pt shares corners with 4 P. Through its 4 O, P shares corners with 2 Pt and 2 P (P–O–P 130°).", "The relaxed crystal is itself among the listed phases, one built by analogy with a form of PdP₂O₆.", "No moments survive from a start with parallel spins.", "The band gap is indirect, from the zone-boundary point k = (0.5, 0.5, 0.5) to Γ. The least direct gap lies at a point near k = (0, 0, 0.42). Here k is in the reciprocal axes of the conventional cell."]}, "run_times": {"relaxation_and_ground_state": ["The learned potential PET-MAD, first guess at the structure, which DFT may not use (18 atoms): 17 s on 4 vCPUs (AMD EPYC).", "r²SCAN single point, 3 runs (18 atoms): from 10 s (32 k-points) to 33 s (168 k-points) on 4 vCPUs (AMD EPYC), summing to 57 s.", "r²SCAN relaxation (18 atoms, 40 k-points, 5 steps): 25 s on 4 vCPUs (AMD EPYC).", "r²SCAN single point with band energies (18 atoms, 40 k-points, bands at 67 k-points): 13 s on 16 vCPUs (AMD EPYC).", "r²SCAN single point with band energies (18 atoms, 40 k-points, bands at 23 k-points): 14 s on 4 vCPUs (AMD EPYC).", "r²SCAN+SOC single point with band energies, 2 runs (18 atoms, 32 k-points): 12 s (bands at 12 k-points) and 14 s (with a search for the band edges over many further k-points) on 16 vCPUs (AMD EPYC).", "Together these used 18 vCPU-minutes."]}}